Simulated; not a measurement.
{"formula": "Sc8Cu2Al", "space_group": "C2/m", "property": "relaxed structure and formation energy", "method": {"name": "r²SCAN", "program": "dft", "known_error": "On alloys and other crystals with few anions or none in our tests, it missed measured formation enthalpies by 0.05 eV per atom and volumes by 1.5% on average. Its competing phases and elements may have used any of our builds. Put on one zero, their energies agreed within 0.13 meV per atom in nine of ten, but about one magnetic run in fifty ended in another state."}, "notes": ["A learned potential took the relaxation's first steps, and DFT finished it. No distortion of lower symmetry was looked for, except any that an order of spins or orbitals brings, so the crystal may be unstable against one.", "The hull is built from a list of measured and predicted phases of these elements, in the same method. Most of those were relaxed by a learned potential and then loosely by DFT, which in a few left the potential's cell as it was.", "In our tests the cohesive energies of 22 transition metals missed by 0.4 eV per atom on average, and a compound carries its elements' errors in proportion.", "The states at the Fermi level are averaged over about 0.1 eV.", "A label such as Sc1 counts that element's sites, in the structure's order.", "The formation energy is relative to hcp Sc (ferromagnetic in r²SCAN, unlike the real metal; the moments lower that metal by about 40 meV per Sc atom), fcc Cu and fcc Al.", "Our list of phases has no other structure of this formula, so none was compared."], "caution": "Some of these results are doubtful; see the notes after them.", "structure": {"cell": {"a": 17.675, "b": 3.312, "c": 8.147, "beta": 103.33}, "sites": [["Sc", "4i", 0.1203, 0, 0.474], ["Sc", "4i", 0.193, 0, 0.8557], ["Sc", "4i", 0.3679, 0, 0.8522], ["Sc", "4i", 0.4667, 0, 0.2729], ["Cu", "4i", 0.256, 0, 0.3745], ["Al", "2a", 0, 0, 0]], "relaxed_in": "r²SCAN", "before_relaxation": {"source": "a calculated one from the Alexandria database", "space_group": "C2/m", "cell": {"a": 17.668, "b": 3.314, "c": 8.159, "beta": 103.36}, "sites": [["Sc", "4i", 0.1186, 0, 0.4758], ["Sc", "4i", 0.1915, 0, 0.8596], ["Sc", "4i", 0.3682, 0, 0.8479], ["Sc", "4i", 0.4664, 0, 0.2726], ["Cu", "4i", 0.2553, 0, 0.3711], ["Al", "2a", 0, 0, 0]]}}, "values": {"formation_energy_eV_per_atom": -0.124, "energy_above_hull_meV_per_atom": 95, "cohesive_energy_eV_per_atom": 4.09, "band_gap_eV": 0.0, "states_at_fermi_level_per_eV_per_atom": 0.76, "unenhanced_sommerfeld_coefficient_mJ_per_K2_per_mol_of_atoms": 1.8, "density_g_per_cm3": 3.68, "volume_Å3_per_atom": 21.1, "magnetic_order": "antiferromagnetic", "kind_of_order_is_decided_in_this_method": false, "net_moment_μB_per_formula_unit": 0.0, "dimensions_of_bonding": 3, "is_polar": false, "nearest_neighbours_Å": {"Cu–Cu": 2.68, "Sc–Cu": 2.7, "Sc–Al": 2.89}, "neighbours": {"Sc1": "3 Cu (1 at 2.70 and 2 at 2.79 Å) and 9 Sc at 3.08 to 3.31 Å [anticuboctahedron]", "Sc2": "2 Cu at 2.80 Å and 10 Sc at 3.08 to 3.31 Å [anticuboctahedron]", "Sc3": "2 Al at 2.89 Å, 2 Cu at 3.01 Å and 9 Sc at 3.10 to 3.47 Å", "Sc4": "2 Al at 2.94 Å and 11 Sc at 3.23 to 3.61 Å", "Cu": "2 Cu at 2.68 Å and 7 Sc at 2.70 to 3.01 Å", "Al": "8 Sc (4 at 2.89 and 4 at 2.94 Å) and 2 Al at 3.31 Å"}, "lowest_mixture_of_other_formulas": [{"formula": "Sc2Cu", "space_group": "Pnma", "share_of_atoms": 0.545, "formation_energy_eV_per_atom": -0.205, "structure_is_by_analogy": true}, {"formula": "Sc3Al", "space_group": "P6_3/mmc", "share_of_atoms": 0.364, "formation_energy_eV_per_atom": -0.295, "structure_is_from": "the Materials Project"}, {"formula": "Sc", "share_of_atoms": 0.091}], "energy_above_that_mixture_meV_per_atom": 95}, "notes_on_the_results": {"notes": ["The magnetic order is undecided, since the lowest states are too close to rank with confidence. DFT often gives a metal weak moments that the real one lacks, so this one's may not be real."]}, "run_times": {"relaxation_and_ground_state": ["The learned potential PET-MAD, first guess at the structure, which DFT may not use (11 atoms): 12 s on 4 vCPUs (AMD EPYC).", "r²SCAN single point, 2 runs (11 atoms): 18 s (192 k-points, light settings) and 29 s (60 k-points, spin-polarised) on 4 vCPUs (AMD EPYC).", "r²SCAN single point, 29 runs (spin-polarised): from 14 s (11 atoms, 192 k-points, light settings) to 2.4 min (22 atoms, 96 k-points, light settings) on 16 vCPUs, summing to 27 min.", "r²SCAN relaxation, 2 runs (spin-polarised): 43 s (11 atoms, 192 k-points, 5 steps) and 97 s (22 atoms, 225 k-points, 4 steps) on 16 vCPUs (AMD EPYC).", "r²SCAN single point with band energies (22 atoms, 225 k-points, bands at 169 k-points, spin-polarised): 2.5 min on 16 vCPUs (AMD EPYC).", "Together these used 8.6 vCPU-hours."]}}